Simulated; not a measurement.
{"formula": "VW5Cr4", "space_group": "P4/mmm", "property": "relaxed structure and formation energy", "method": {"name": "r²SCAN", "program": "dft", "known_error": "On alloys and other crystals with few anions or none in our tests, it missed measured formation enthalpies by 0.05 eV per atom and volumes by 1.5% on average. Its competing phases and elements may have used any of our builds. Put on one zero, their energies agreed within 0.13 meV per atom in nine of ten, but about one magnetic run in fifty ended in another state."}, "notes": ["A learned potential took the relaxation's first steps, and DFT finished it. No distortion of lower symmetry was looked for, except any that an order of spins or orbitals brings, so the crystal may be unstable against one.", "The values with spin–orbit coupling rest on a further run, with no atom moved. All the others leave it out.", "The hull is built from a list of measured and predicted phases of these elements, in the same method. Most of those were relaxed by a learned potential and then loosely by DFT, which in a few left the potential's cell as it was.", "In our tests the cohesive energies of 22 transition metals missed by 0.4 eV per atom on average, and a compound carries its elements' errors in proportion.", "The states at the Fermi level are averaged over about 0.1 eV.", "A label such as W1 counts that element's sites, in the structure's order.", "The formation energy is relative to bcc V, bcc W and antiferromagnetic bcc Cr.", "Our list of phases has no other structure of this formula, so none was compared.", "r²SCAN puts the magnetic metals Cr, Fe and Co too low in energy beside many of their compounds, so one that has been made can seem unstable, most of all where that element is among its competing phases. In our tests, the formation energies of CoSb, Co₂P, Zr₂Co, HfCo₂, FeGe, FeSi and Cr₃Si lay about 0.1 to 0.2 eV per atom above measured ones, but those of Pt's alloys with Cr or Fe (CrPt₃, FePt, FePt₃ and Fe₃Pt) lay about as far below."], "values": {"formation_energy_eV_per_atom": 0.094, "energy_above_hull_meV_per_atom": 136, "cohesive_energy_eV_per_atom": 5.75, "band_gap_eV": 0.0, "states_at_fermi_level_per_eV_per_atom": 0.53, "unenhanced_sommerfeld_coefficient_mJ_per_K2_per_mol_of_atoms": 1.24, "density_g_per_cm3": 14.17, "volume_Å3_per_atom": 13.81, "magnetic_order": "none", "formation_energy_with_spin_orbit_eV_per_atom": 0.101, "band_gap_with_spin_orbit_eV": 0.0, "states_at_fermi_level_with_spin_orbit_per_eV_per_atom": 0.52, "dimensions_of_bonding": 3, "is_polar": false, "nearest_neighbours_Å": {"W–Cr": 2.61, "V–W": 2.64}, "neighbours": {"V": "8 W at 2.64 Å, 4 V at 3.02 Å and 2 Cr at 3.06 Å", "W1": "8 Cr at 2.61 Å and 6 W (2 at 3.01 and 4 at 3.02 Å)", "W2": "4 Cr at 2.61 Å, 4 V at 2.64 Å and 6 W (1 at 3.01, 4 at 3.02 and 1 at 3.12 Å)", "W3": "8 Cr (4 at 2.61 and 4 at 2.62 Å) and 6 W (2 at 3.01 and 4 at 3.02 Å)", "Cr1": "8 W (4 at 2.61 and 4 at 2.62 Å), 5 Cr (1 at 3.01 and 4 at 3.02 Å) and 1 V at 3.06 Å", "Cr2": "8 W at 2.61 Å and 6 Cr (2 at 3.01 and 4 at 3.02 Å)"}, "lowest_mixture_of_other_formulas": [{"formula": "Cr", "share_of_atoms": 0.4}, {"formula": "VW7", "space_group": "P4/mmm", "share_of_atoms": 0.343, "formation_energy_eV_per_atom": -0.056, "structure_is_from": "OQMD"}, {"formula": "V2W7", "space_group": "P-3m1", "share_of_atoms": 0.257, "formation_energy_eV_per_atom": -0.087, "structure_is_by_analogy": true}], "energy_above_that_mixture_meV_per_atom": 136}, "structure": {"cell": {"a": 3.019, "c": 15.146}, "sites": [["V", "1a", 0, 0, 0], ["W", "1d", 0.5, 0.5, 0.5], ["W", "2h", 0.5, 0.5, 0.1031], ["W", "2h", 0.5, 0.5, 0.3016], ["Cr", "2g", 0, 0, 0.2018], ["Cr", "2g", 0, 0, 0.4006]], "relaxed_in": "r²SCAN", "before_relaxation": {"source": "a calculated one from the Alexandria database", "space_group": "P4/mmm", "cell": {"a": 3.039, "c": 15.234}, "sites": [["V", "1a", 0, 0, 0], ["W", "1d", 0.5, 0.5, 0.5], ["W", "2h", 0.5, 0.5, 0.1029], ["W", "2h", 0.5, 0.5, 0.3015], ["Cr", "2g", 0, 0, 0.2017], ["Cr", "2g", 0, 0, 0.4005]]}}, "notes_on_the_results": {"notes": ["No lower state came from starting with parallel or opposed spins. The first, coarse run had moments, which died in the relaxation."]}, "run_times": {"relaxation_and_ground_state": ["The learned potential PET-OMat, first guess at the structure, which DFT may not use (10 atoms): 10 s on 4 vCPUs (AMD EPYC).", "r²SCAN single point, 21 runs: from 7 s (10 atoms, 256 k-points, light settings) to 48 s (20 atoms, 128 k-points, spin-polarised, light settings) on 4 vCPUs (AMD EPYC), summing to 9.9 min.", "r²SCAN single point (20 atoms, 128 k-points, spin-polarised, light settings): 17 s on 16 vCPUs (AMD EPYC).", "r²SCAN relaxation, 5 runs (10 atoms): from 12 s (676 k-points, 4 steps) to 32 s (288 k-points, spin-polarised, 7 steps) on 16 vCPUs (AMD EPYC), summing to 1.9 min.", "r²SCAN single point, 3 runs (10 atoms, 256 k-points, spin-polarised, light settings): 52 s to 2.5 min each on 4 vCPUs (AMD EPYC), summing to 4.5 min.", "r²SCAN single point, 4 runs (20 atoms, 128 k-points, spin-polarised, light settings): 33 to 41 s each on 16 vCPUs (AMD EPYC), summing to 2.5 min.", "r²SCAN single point with band energies (10 atoms, 324 k-points, bands at 162 k-points): 9 s on 16 vCPUs (AMD EPYC).", "r²SCAN single point with density of states (10 atoms, 162 k-points, 1,296-point k-mesh for the density of states): 19 s on 4 vCPUs (AMD EPYC).", "r²SCAN+SOC single point with density of states (10 atoms, 162 k-points, 1,296-point k-mesh for the density of states): 22 s on 16 vCPUs (AMD EPYC).", "Together these used 2.4 vCPU-hours."]}}